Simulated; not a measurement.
{"formula": "SbSI", "space_group": "Pnma", "property": "band gap", "method": {"name": "HSE06, without phonons or spin–orbit coupling, but for the values that name the coupling", "program": "dft", "known_error": "In our tests on 150 semiconductors to which it gave 1 to 4 eV, HSE06 missed the measured gap by 0.3 eV on average, and was up to about 1 eV too narrow in ionic ones."}, "notes": ["HSE06's band edges were sought on its k-mesh, at points where the ground state's bands lie at or near their edges, and where its own levels pointed to a narrower gap. So a place that symmetry doesn't fix is usually taken from those bands, and is only rough.", "The change that spin–orbit coupling makes to the gap is from HSE06 made self-consistent with it.", "In our tests on 16 gaps under 4 eV, HSE06 with the coupling was 0.2 eV narrower than measured on average, and it can be 1 eV narrower in an ionic crystal.", "Coordinates of k are in the reciprocal axes of the conventional cell."], "caution": "The crystal's structure or ground state is in some doubt; see the notes after the results.", "structure": {"cell": {"a": 8.632, "b": 4.086, "c": 10.234}, "sites": [["Sb", "4c", 0.1174, 0.25, 0.1239], ["S", "4c", 0.3459, 0.25, 0.4549], ["I", "4c", 0.0092, 0.25, 0.6731]], "relaxed_in": "r²SCAN+rVV10", "starting_structure": "a measured one from the Crystallography Open Database"}, "values": {"band_gap_eV": 2.27, "gap_type": "indirect", "valence_top_at": "near k = (0.38, 0.17, 0)", "conduction_bottom_at": "near k = (0.33, 0, 0.44)", "least_direct_gap_eV": 2.39, "least_direct_gap_at": "near k = (0.25, 0, 0.38)", "band_gap_with_spin_orbit_eV": 2.03, "least_direct_gap_with_spin_orbit_eV": 2.16}, "measured": ["The measured band gap is about 1.89 eV, at 300 K, by optical absorption, on a single crystal, taken here to be of the form with space group Pnma (Liu et al., Materials, 2022).", "A measured gap includes the effects of vibrations and of spin–orbit coupling, which usually narrow it, and an optical one is lower again by the exciton's binding. Where the gap is indirect, a value that isn't said to be direct or indirect may be the lowest direct gap.", "Measured: band gap 1.89 eV (paraelectric orthorhombic Pnma, single crystal, 300 K, optical absorption spectroscopy).", "Measured: optical gap 1.95 eV (paraelectric, 300 K, optical absorption edge).", "Measured: smallest direct gap 1.88 eV (paraelectric, along c, 298 K, E parallel to c, absorption edge)."], "ground_state": {"method": "r²SCAN+rVV10", "program": "dft", "energy_above_hull_meV_per_atom": 0, "band_gap_eV": 1.88, "band_gap_with_spin_orbit_eV": 1.66, "magnetic_order": "none"}, "notes_on_the_results": {"notes": ["The remaining notes are on the crystal's structure and ground state.", "Only estimates put some other structures of this formula higher, so one may still be lower. They rest on stored DFT results in the DFT code's r²SCAN, shifted by a fit to the scale of the DFT code's r²SCAN+rVV10. Only the shift depends on structures that a learned potential relaxed."]}, "run_times": {"this_property": ["HSE06 single point with band energies, 2 runs (12 atoms): 17 s (12 k-points, bands at 5 k-points) and 34 s (32 k-points, bands at 6 k-points) on 16 vCPUs (AMD EPYC).", "HSE06+SOC single point with band energies (12 atoms, 12 k-points, bands at 5 k-points): 97 s on 32 vCPUs (AMD EPYC).", "Together these used 65 vCPU-minutes."]}}